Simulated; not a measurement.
{"formula": "Fe5O8", "space_group": "C2/m", "property": "magnetic ordering temperature, exchange couplings and magnons", "method": {"name": "r²SCAN linear response, with a classical Monte Carlo", "program": "The DFT code and UppASD 6.0.2"}, "notes": ["These values belong to the calculated collinear order, which may well not be the real one, and another order would have others.", "The spins are turned slightly, with all the electrons free to relax, and the energy is mapped on E = −Σ J e·e over pairs of unit vectors, so a positive J favours parallel spins.", "The response leaves out the U with which the crystal was relaxed.", "The model leaves out anisotropy, which can hold a collinear order against a small gain.", "The Curie–Weiss temperature is much rougher than an ordering temperature, and can have the wrong sign where couplings compete.", "A coupling's neighbours are the number of such pairs that an atom of its first site has, on average.", "An element's sites are numbered as they come in the structure.", "The remaining notes are on the crystal's structure and ground state.", "In our tests on oxides, the gap in r²SCAN with a U missed measured ones by 0.5 eV on average, and was about as often too wide as too narrow.", "r²SCAN+U can choose the wrong magnetic order, or give one to a crystal that really has none."], "caution": "Some of these results are doubtful; see the notes after them.", "values": {"curie_temperature_K": null, "mean_field_temperature_K": null, "curie_weiss_temperature_K": -1210, "model_keeps_the_order": false, "magnon_bandwidth_meV": null, "mean_spins_with_what_they_induce_μB": {"Fe1": 3.9, "Fe2": 4.7, "Fe3": 4.65}, "chief_couplings": [{"pair": "Fe2–Fe2", "distance_Å": 2.81, "neighbours": 1, "spins": "parallel", "J_meV": -9.1}, {"pair": "Fe2–Fe2", "distance_Å": 3.0, "neighbours": 1, "spins": "parallel", "J_meV": -6.6}, {"pair": "Fe1–Fe3", "distance_Å": 2.88, "neighbours": 2, "spins": "opposed", "J_meV": -1.6}, {"pair": "Fe1–Fe3", "distance_Å": 3.52, "neighbours": 4, "spins": "opposed", "J_meV": -21.5}, {"pair": "Fe1–Fe2", "distance_Å": 2.93, "neighbours": 4, "spins": "parallel", "J_meV": -28.7}, {"pair": "Fe3–Fe3", "distance_Å": 3.11, "neighbours": 2, "spins": "parallel", "J_meV": -2.3}, {"pair": "Fe3–Fe3", "distance_Å": 6.26, "neighbours": 1, "spins": "parallel", "J_meV": -6.1}, {"pair": "Fe2–Fe3", "distance_Å": 3.43, "neighbours": 2, "spins": "opposed", "J_meV": -81.4}, {"pair": "Fe2–Fe3", "distance_Å": 3.58, "neighbours": 2, "spins": "opposed", "J_meV": -29.3}, {"pair": "Fe2–Fe3", "distance_Å": 3.68, "neighbours": 2, "spins": "opposed", "J_meV": -20.2}]}, "structure": {"cell": {"a": 9.654, "b": 5.815, "c": 5.033, "beta": 96.66}, "sites": [["Fe", "2a", 0, 0, 0], ["Fe", "4h", 0, 0.2582, 0.5], ["Fe", "4i", 0.2924, 0, 0.9339], ["O", "4i", 0.0996, 0, 0.3271], ["O", "4i", 0.3918, 0, 0.6438], ["O", "8j", 0.1285, 0.2293, 0.8576]], "relaxed_in": "r²SCAN+U (U = 2.5 eV on Fe)", "starting_structure": "a guess, made by putting other elements into another crystal's structure, and relaxing or resizing it with learned potentials"}, "ground_state": {"method": "r²SCAN+U", "program": "dft", "energy_above_hull_meV_per_atom": 83, "magnetic_order": "ferrimagnetic"}, "notes_on_the_results": {"notes": ["In this calculation it is an insulator, with a gap of 0.39 eV. That is judged on a k-mesh, between whose points so narrow a gap may close. The moment on O1 (0.29 μB) counts as induced, and not as a spin. Induced moments are by Hirshfeld's partitioning.", "All of one atom's couplings add up to: Fe1 −45.9, Fe2 +181, Fe3 +290 meV. In such a sum each counts as positive where it favours this order. The model fades them out between 7 and 14 Å, and each sum is of the faded ones, though the chief couplings are given whole. In the model, parallel spins lie 243 meV per spin above this order, with the structure held.", "Cooled in UppASD, the model ends in a spiral or canted state, 14 meV per spin below this order. That gain is 13.7% of the cooled state's energy. In that state the Fe1–Fe2 pairs at 2.93 Å that are parallel in this order have a mean cosine of −0.92, and the Fe1–Fe3 pairs at 3.52 Å that are opposed in this order have a mean cosine of +0.89.", "In a classical Monte Carlo (UppASD) the cooled state orders at 519 K, against 950 K in mean field. Since that state isn't the collinear order that was calculated, neither of its temperatures is given as a value. Couplings from small turns may not hold so far from the calculated order, so they suggest only that turning some spins would lower it. In a ferrimagnet the Curie–Weiss temperature describes only the susceptibility far above the transition, and says little about the transition itself.", "The response is on a k-mesh of 216 points, with a smearing of 0.05 eV.", "With the same couplings, quantum spins that all had one S would have mean-field and Curie–Weiss temperatures (S + 1)/S times as large as these classical ones. But the model's moments differ in size, and if the real spins do too, no such factor holds.", "For Cr, Mn, Fe and Ni, r²SCAN's couplings are usually too strong (judging by Alaei et al., arXiv:2504.15764). Classical spins order too low, which partly hides that in the temperature.", "The remaining notes are on the crystal's structure and ground state.", "The crystal's relaxation moved far from the starting structure.", "Another structure of this formula, one from the Materials Project in space group P4_332, lies 8 meV per atom below the crystal."]}, "run_times": {"this_property": ["r²SCAN single point (13 atoms, 96 k-points, spin-polarised, light settings): 21 s on 4 vCPUs (AMD EPYC).", "r²SCAN single point with exchange couplings (13 atoms, 216 k-points, spin-polarised): 5.9 min on 16 vCPUs (Intel Xeon).", "UppASD, classical Heisenberg Monte Carlo temperature scan with the model's ground state (5 spins and 1,029 couplings per cell, supercells of some thousands of spins): 6.5 min on 2 vCPUs (AMD EPYC).", "Together these used 1.8 vCPU-hours."]}}